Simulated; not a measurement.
{"formula": "CdF2", "space_group": "Fm-3m", "property": "the elastic constants, and the bulk, shear and Young's moduli", "method": {"name": "small strains, starting from the crystal as relaxed in vdW-DF-cx", "program": "VASP 6.6.1", "run_in": "vdW-DF-cx", "as_run": ["VASP strained the relaxed crystal, in vdW-DF-cx."], "in_general": "The cell is strained slightly along each independent direction, its atoms are relaxed, and the elastic constants are read from the stresses, in the ground state's own method and magnetic order. The moduli are Hill's means for a dense polycrystal at 0 K. They say how a perfect crystal gives at first, and nothing of when it yields or breaks. Our DFT code, VASP or ABINIT gives the forces and stresses, and our own scripts fit the constants to them. Outside our DFT code they also relax the atoms, and they correct VASP's stress for its cutoff."}, "notes": ["VASP strained the relaxed crystal, in vdW-DF-cx."], "values": {"bulk_modulus_in_GPa": 104, "shear_modulus_in_GPa": 30, "Young's_modulus_in_GPa": 83}, "structure": {"cell": {"a": 5.401}, "sites": [["Cd", "4a", 0, 0, 0], ["F", "8c", 0.25, 0.25, 0.25]], "relaxed_in": "vdW-DF-cx", "starting_structure": "a measured one from the Crystallography Open Database"}, "notes_on_the_results": {"notes": ["Elastic constants in GPa (atoms relaxed under strains of about 1%): C₁₁ = 177, C₁₂ = 67.6, C₄₄ = 20.1.", "A polycrystal, by Hill's mean: bulk modulus 104 GPa, shear modulus 30.5 GPa, Young's modulus 83.4 GPa, Poisson's ratio 0.37."]}, "run_times": {"this_calculation": ["The learned potential PET-OMat, finite-difference Hessian to precondition DFT's relaxation, 2 runs (3 atoms): 9 to 11 s each on 4 vCPUs (AMD EPYC).", "VASP, vdW-DF-cx relaxation in a fixed cell for the elastic constants, 2 runs (3 atoms, 432 k-points, 2 steps): 26 to 41 s each on 16 vCPUs (AMD EPYC).", "Together these used 19 vCPU-minutes."]}}